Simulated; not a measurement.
{"formula": "AgInS2", "space_group": "Pna2_1", "property": "vacancy", "of": {"defect": "Ag vacancy", "charge": 0}, "method": {"name": "r²SCAN supercell, relaxed in a fixed cell", "program": "dft", "known_error": "In 25 pure metals the vacancy's energy was 0.3 eV from the measured one on average and up to 1.1 eV off, and five vacancies other than O's in compounds with a gap were 0.2 to 1.1 eV too low; no alloy or metallic compound was checked, and of magnetic compounds only two oxides, whose O vacancies were 0.3 and 0.9 eV too high."}, "notes": ["It is in a supercell of 64 atoms that repeats every 12.8 Å.", "In the compound the chemical potential of Ag is at most its element's, and wherever it is lower, the vacancy costs less by as much.", "This functional tends to spread holes that may really be localised, with a distortion and a deep level, and no starting structure was made to localise a single one.", "Only the neutral defect was calculated, though in a crystal with a gap a charged one may cost less.", "The remaining notes are on the crystal's structure and ground state.", "r²SCAN puts Cu's and Ag's filled d levels too high, so such a compound's gap is typically 0.6 to 1.1 eV too narrow, and can close."], "caution": "Some of these results are doubtful; see the notes after them.", "values": {"formation_energy_with_its_atom_put_in_its_element_eV": 1.2, "the_same_with_no_atom_moved_eV": 1.38, "element_as": "fcc Ag (space group Fm-3m)", "change_of_net_moment_muB": null}, "structure": {"cell": {"a": 7.049, "b": 8.297, "c": 6.744}, "sites": [["Ag", "4a", 0.0883, 0.124, 0], ["In", "4a", 0.0771, 0.6258, -0.0046], ["S", "4a", 0.0719, 0.6217, 0.3637], ["S", "4a", 0.0892, 0.1285, 0.3786]], "relaxed_in": "r²SCAN", "starting_structure": "a measured one from the Crystallography Open Database"}, "ground_state": {"method": "r²SCAN", "program": "dft", "energy_above_hull_meV_per_atom": 0, "magnetic_order": "none"}, "notes_on_the_results": {"notes": ["Relaxing moves the nearest atoms: 4 S by 0.14 Å inwards on average.", "It has no moment in this cell, where both spins share an odd number of electrons equally, though a lone vacancy would have at least one unpaired. The crystal's gap in r²SCAN is 0.97 eV, and the vacancy leaves 1.0 holes in the valence band or near it. Electrons or holes crowd the band of so small a cell, and an estimate of that, 0.10 eV, has been taken off the energy.", "A learned potential (PET-OMat) gave DFT its first guess, and found no other low minimum by pushing the atoms around this vacancy."]}, "run_times": {"this_property": ["The learned potential PET-OMat, relaxations of a supercell with a vacancy (63 atoms, 1 defect position): 40 s on 16 vCPUs (AMD EPYC).", "r²SCAN relaxation in a fixed cell, 2 runs (2×2×2 k-mesh, 4 steps): 25 s (63 atoms) and 47 s (64 atoms) on 16 vCPUs.", "r²SCAN single point, 5 runs: from 18 s (63 atoms, 2×2×2 k-mesh) to 69 s (64 atoms, 3×3×3 k-mesh) on 16 vCPUs (AMD EPYC), summing to 3.5 min.", "r²SCAN single point, 2 runs (16 atoms): 14 s (32 k-points) and 27 s (108 k-points) on 4 vCPUs.", "Together these used 88 vCPU-minutes.", "Its runs, timed or not, include those on the perfect crystal, but not any shared ones behind its element's energy."]}}